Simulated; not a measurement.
{"formula": "Mn3GeC", "space_group": "I4/mcm", "property": "magnetic moments under pressure", "method": {"name": "r²SCAN, from cells of slightly less and more volume with the shape and atoms relaxed, at 0 K", "program": "dft", "known_error": "In our tests of r²SCAN on three strongly magnetic metals, the net moment's fall with pressure was within 12% of the measured one in two of them, but three times too small in YFe₂, and in 29 crystals whose d ln m/d ln V was 1 or more, another meta-GGA found no magnetic order in half, and typically differed by a factor of two in the rest."}, "notes": ["r²SCAN can give V, Cr or Mn moments that are too large, or that the real metal lacks, and may then make it far too soft. In one test, on ten metals in which a third or more of the atoms were of those elements and had at least 1 μB, three bulk moduli were 24 to 43% below the measured ones, and the rest within 18%.", "The remaining notes are on the crystal's structure and ground state.", "A real form can lie above another if it is made at high pressure or temperature. DFT can also misrank two forms, as r²SCAN puts rutile above anatase, and hcp Co above bcc.", "r²SCAN can give a metal moments that are too large, or that the real one lacks, and can choose the wrong order."], "values": {"log_moment_slope_with_log_volume": 1.43, "hydrostatic_bulk_modulus_GPa": 141}, "structure": {"cell": {"a": 5.28, "c": 8.343}, "sites": [["Mn", "4a", 0, 0, 0.25], ["Mn", "8h", 0.1727, 0.6727, 0], ["Ge", "4b", 0, 0.5, 0.25], ["C", "4c", 0, 0, 0]], "relaxed_in": "r²SCAN", "starting_structure": "a measured one from the Crystallography Open Database"}, "ground_state": {"method": "r²SCAN", "program": "dft", "energy_above_hull_meV_per_atom": 37, "magnetic_order": "ferrimagnetic"}, "notes_on_the_results": {"notes": ["With 2% less and more volume (steps of 0.02 in ln V), and the shape and atoms relaxed, in the same magnetic order, the pressure changes by +2.96 and −2.67 GPa, which is a bulk modulus of 141 GPa. Each 1% of volume changes a by 0.31% and c by 0.38%.", "The integral of the spin density's size, which is 1.69 μB per atom, changes by −2.85% when squeezed and by +2.87% when stretched, so d ln m/d ln V is 1.43. The net moment changes by −0.043 and +0.051 μB per formula unit.", "The remaining notes are on the crystal's structure and ground state.", "The crystal lies 37 meV per atom above another structure of this formula, one built by analogy with a form of V₃GeC, in space group Cmcm."]}, "run_times": {"this_property": ["r²SCAN relaxation in a fixed cell, 5 runs (10 atoms, 800 k-points, spin-polarised): from 11 s (1 step) to 18 s (3 steps) on 16 vCPUs (AMD EPYC), summing to 75 s."]}}